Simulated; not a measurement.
{"material": "amorphous SiO₂/largely crystalline HfO₂ with an oxide layer of 75% Tc and 25% Zr", "family": "dipole layers between amorphous silica and largely crystalline hafnia", "design": {"dopant": "Tc", "codopant": "Zr", "share": 25}, "added_cations_1e14_per_cm2": {"Tc": 5.44, "Zr": 1.81}, "method": "Learned potentials made this structure. NEP89 quenched the two films, and PET-MAD relaxed them, and then, with every mass set to 25 u, melted the middle of the stack at 5000 K, held it at 3200 K for 4.5 ps, cooled it to 1400 K in 9 ps and then to 100 K, and relaxed it. r²SCAN at 500 eV (PAW, Γ point, dipole correction) then relaxed it for up to 12 steps, towards 0.12 eV/Å. Atoms tagged 0 stayed where the potentials put them, and those tagged 2 moved as one body. The undoped stacks' and crystalline oxides' values were calculated beforehand in the DFT code, with the same PAW files. A threshold shift is the vacuum step of a blank, which is the same stack with a layer of HfO₂, less this stack's. In trials with Tc alone, no chain of bonds joined the silica to the hafnia in 8 of 11 cells. The shift of such a cell is that of two separate faces with the oxide between them, and not of a bonded gate stack.", "check_against_measurements": "This method missed its check: for six elements, differences between mean shifts were 0.32 V off, where 0.25 was allowed and predicting no change gives 0.44. That supports a large change's direction, and not its size. The other quantities are unchecked. No measured shift was compared for Tc. No measured shift was compared for Zr.", "limits": "There is no silicon channel, gate metal or fixed charge, and the layer was put at the interface by hand. The potentials have no explicit long-range electrostatics. PET-MAD's energies favour large dipoles more than r²SCAN's do, so it probably exaggerates differences between layers. The slab's free faces can set its gap. The melt's height is fixed by an assumed volume for each oxide, which the added thickness mostly repeats.", "note": "This is one small glass. Its step scatters from glass to glass by 0.6 to 1.2 V, depending on the layer, so only the mean of many is a prediction. A state's shares are as the DFT code divides it among the atoms, and another division would give other shares.", "zero_of_the_shifts": "The blank only adds HfO₂ to HfO₂, which should shift nothing, yet its vacuum step lies 0.26 ± 0.05 V from that of the stack with no layer, for an unknown cause. So the zero of these shifts is unsure by about that much, and those from the blank were mostly more negative than the measured ones. This layer's mean shift is negative from the blank and positive from the stack with no layer, so the calculation doesn't show which way it moves a threshold.", "left_out_of_the_mean_because": "the gap was under 0.2 eV", "r2SCAN": {"vacuum_step_hafnia_less_silica_eV": -3.302, "slab_gap_eV": 0.027, "highest_filled_state_shares": {"O": 0.95, "Si": 0.05, "Hf": 0.0, "Zr": 0.0, "Tc": 0.0}, "lowest_empty_state_shares": {"O": 0.45, "Si": 0.0, "Hf": 0.02, "Zr": 0.01, "Tc": 0.52}, "threshold_shift_V": 1.627, "largest_force_left_eV_per_angstrom": 0.119, "dopants": {"Tc": {"effective_coordination_number": 3.91, "oxygen_bond_angstrom": 1.722, "share_of_its_oxygens_on_Si": 0.04, "share_of_its_oxygens_on_Hf": 0.36}, "Zr": {"effective_coordination_number": 4.77, "oxygen_bond_angstrom": 2.039, "share_of_its_oxygens_on_Si": 0.27, "share_of_its_oxygens_on_Hf": 0.55}}, "Si_O_Si_bridges": 45, "oxygens_on_one_Si": 6, "O_O_bonds": 0}, "structure_from_the_learned_potentials": {"cell_angstrom": [10.5, 10.5, 32.0], "elements": "O O O Si O O O Si Si Si O O O O Si O O O O O O O O O O Si Si O O O Si Si O Si O O Si O O O Si Si Si O Si O O Si O O O O O O O O Si O Si O O Si Si O Si O Si Si O Si O O O Hf O O Hf O O Hf O O O Hf O O Hf Hf Hf O O Hf Hf O O O Hf Hf O O O O O O O Hf O Hf Hf Hf O O O O O O O Hf O O Hf O O Hf O Hf O O O Hf Hf O Hf O O O O O O O O Hf Hf O O O Zr O O O O O Tc O Tc O O O Tc O O Zr O O Tc O O Tc O O O O O O Tc O O", "tags": "100111011010110110000010100110101110001000001010011100100010110000110111221221111112122221112211212222122111121212221111221121111111212112222121111111111111111111111111111111111", "positions_angstrom": [[8.332, 10.409, 12.158], [8.244, 7.063, 5.292], [1.873, 1.411, 7.111], [1.936, 3.553, 11.496], [1.607, 4.999, 12.2], [2.566, 6.172, 10.167], [1.326, 9.439, 7.38], [6.746, 6.841, 10.516], [9.963, 2.783, 9.693], [7.905, 9.722, 8.587], [7.392, 2.499, 12.334], [9.821, 8.393, 6.57], [7.948, 7.837, 11.123], [1.984, 2.361, 12.611], [4.308, 3.884, 6.5], [0.918, 10.453, 11.81], [5.716, 3.164, 10.327], [9.495, 9.501, 8.917], [7.973, 9.884, 5.376], [5.726, 4.216, 5.777], [7.394, 2.097, 5.644], [3.8, 10.243, 7.605], [9.893, 1.858, 12.889], [7.485, 3.846, 7.693], [7.379, 5.927, 9.349], [7.238, 3.66, 6.08], [0.405, 1.994, 6.86], [0.859, 3.011, 10.435], [6.412, 5.823, 11.752], [1.698, 5.361, 7.847], [5.245, 5.533, 12.792], [2.68, 9.256, 8.228], [3.31, 3.753, 10.673], [2.056, 9.348, 11.42], [8.994, 1.749, 10.433], [7.784, 0.582, 7.706], [1.443, 4.853, 6.316], [3.001, 4.612, 5.806], [5.073, 1.41, 12.304], [8.394, 4.509, 5.302], [8.338, 4.94, 8.551], [3.43, 1.327, 7.501], [1.965, 6.646, 8.786], [0.536, 7.417, 8.843], [7.368, 9.322, 11.413], [4.382, 4.26, 8.104], [9.314, 4.247, 9.607], [0.031, 8.687, 7.973], [7.431, 8.528, 7.549], [2.364, 9.523, 9.834], [3.301, 9.711, 12.376], [6.148, 9.195, 12.469], [0.649, 3.451, 6.224], [0.347, 5.81, 5.513], [7.061, 9.958, 9.934], [4.195, 2.248, 6.413], [9.213, 5.822, 5.828], [9.158, 5.789, 7.455], [5.842, 2.768, 11.919], [9.852, 1.128, 5.98], [5.164, 3.917, 12.864], [0.876, 1.19, 12.877], [8.248, 0.815, 6.152], [3.086, 7.684, 8.167], [8.273, 8.459, 6.133], [10.147, 2.132, 8.256], [2.414, 6.356, 11.751], [4.326, 3.331, 9.48], [3.798, 1.894, 8.973], [8.611, 1.494, 11.97], [1.679, 7.808, 11.909], [5.464, 7.66, 10.101], [9.184, 1.107, 24.432], [5.26, 9.944, 25.133], [2.293, 4.604, 21.844], [3.986, 2.801, 26.331], [5.459, 6.264, 24.82], [5.499, 9.382, 23.0], [9.498, 7.98, 23.962], [1.687, 0.921, 21.634], [0.859, 2.359, 22.916], [8.198, 9.126, 21.781], [4.784, 6.413, 22.583], [2.879, 7.827, 26.077], [5.553, 3.059, 18.749], [1.092, 4.477, 24.638], [5.353, 2.731, 24.79], [7.813, 1.064, 25.969], [0.422, 6.473, 24.62], [6.594, 0.874, 21.308], [6.444, 4.305, 21.248], [4.388, 6.865, 19.162], [2.639, 4.48, 25.94], [3.44, 9.782, 26.526], [8.921, 3.907, 24.184], [7.188, 6.88, 23.761], [0.021, 2.675, 24.897], [0.501, 3.886, 21.652], [6.059, 8.212, 25.622], [6.908, 6.052, 26.318], [3.846, 4.384, 24.295], [6.374, 4.45, 24.414], [2.97, 9.919, 22.308], [8.773, 9.585, 25.931], [1.185, 8.422, 25.168], [8.044, 4.712, 22.51], [1.508, 10.471, 19.82], [4.858, 0.823, 22.243], [4.216, 4.475, 22.03], [8.034, 7.686, 25.492], [5.767, 6.013, 14.289], [9.182, 2.734, 26.45], [8.497, 5.133, 13.963], [1.508, 2.81, 26.503], [1.61, 6.235, 26.382], [1.163, 0.818, 24.962], [7.111, 4.2, 16.131], [9.704, 7.597, 21.819], [1.995, 8.616, 15.733], [3.441, 1.72, 21.213], [10.271, 9.914, 24.369], [3.913, 7.854, 24.419], [9.065, 0.743, 19.73], [8.506, 0.826, 21.555], [6.197, 0.121, 26.708], [1.427, 8.625, 19.113], [5.572, 7.973, 20.259], [10.432, 10.265, 22.382], [10.446, 5.971, 17.251], [3.122, 7.946, 22.399], [0.638, 9.95, 15.831], [10.499, 7.783, 20.078], [7.946, 4.378, 25.816], [8.086, 3.794, 19.101], [6.476, 1.003, 24.404], [1.292, 7.354, 22.795], [0.209, 9.651, 17.812], [6.707, 2.816, 26.299], [9.338, 6.11, 25.828], [3.863, 1.005, 24.455], [4.064, 6.092, 26.34], [6.56, 7.95, 21.94], [2.739, 1.2, 26.101], [8.021, 6.511, 21.378], [7.28, 9.541, 17.311], [6.874, 0.425, 14.986], [0.141, 1.178, 18.676], [6.334, 5.794, 18.606], [0.783, 2.33, 20.295], [2.855, 7.83, 17.883], [5.153, 2.746, 22.769], [9.151, 1.067, 16.755], [7.351, 5.531, 15.115], [1.74, 0.967, 16.962], [3.575, 7.613, 16.007], [4.882, 7.075, 17.076], [0.032, 4.972, 19.867], [4.408, 0.682, 17.8], [0.626, 4.792, 18.236], [9.232, 9.318, 15.256], [7.889, 6.848, 16.014], [4.828, 10.294, 13.344], [4.484, 8.644, 14.957], [1.11, 0.597, 14.354], [3.462, 1.451, 16.645], [3.992, 0.944, 15.081], [8.869, 3.034, 21.748], [6.499, 4.271, 19.405], [3.606, 3.112, 16.791], [2.292, 5.088, 18.265], [4.348, 5.141, 20.111], [3.852, 6.304, 12.516], [0.271, 3.155, 17.7], [2.886, 7.704, 20.403], [8.054, 10.363, 16.084], [9.982, 5.563, 22.576], [3.081, 6.217, 15.254]]}, "structure_after_r2SCAN": {"cell_angstrom": [10.5, 10.5, 32.0], "elements": "O O O Si O O O Si Si Si O O O O Si O O O O O O O O O O Si Si O O O Si Si O Si O O Si O O O Si Si Si O Si O O Si O O O O O O O O Si O Si O O Si Si O Si O Si Si O Si O O O Hf O O Hf O O Hf O O O Hf O O Hf Hf Hf O O Hf Hf O O O Hf Hf O O O O O O O Hf O Hf Hf Hf O O O O O O O Hf O O Hf O O Hf O Hf O O O Hf Hf O Hf O O O O O O O O Hf Hf O O O Zr O O O O O Tc O Tc O O O Tc O O Zr O O Tc O O Tc O O O O O O Tc O O", "tags": "100111011010110110000010100110101110001000001010011100100010110000110111221221111112122221112211212222122111121212221111221121111111212112222121111111111111111111111111111111111", "positions_angstrom": [[8.323, 10.408, 12.166], [8.244, 7.063, 5.292], [1.873, 1.411, 7.111], [1.946, 3.542, 11.499], [1.626, 4.986, 12.212], [2.562, 6.159, 10.165], [1.326, 9.439, 7.38], [6.776, 6.813, 10.559], [9.971, 2.786, 9.688], [7.905, 9.722, 8.587], [7.415, 2.5, 12.33], [9.821, 8.393, 6.57], [7.962, 7.834, 11.143], [1.983, 2.354, 12.624], [4.308, 3.884, 6.5], [0.938, 10.432, 11.846], [5.724, 3.162, 10.328], [9.495, 9.501, 8.917], [7.973, 9.884, 5.376], [5.726, 4.216, 5.777], [7.394, 2.097, 5.644], [3.8, 10.243, 7.605], [9.895, 1.823, 12.922], [7.485, 3.846, 7.693], [7.377, 5.911, 9.374], [7.238, 3.66, 6.08], [0.405, 1.994, 6.86], [0.863, 3.02, 10.442], [6.472, 5.827, 11.835], [1.698, 5.361, 7.847], [5.258, 5.51, 12.809], [2.68, 9.256, 8.228], [3.324, 3.739, 10.683], [2.077, 9.338, 11.423], [9.034, 1.737, 10.45], [7.784, 0.582, 7.706], [1.443, 4.853, 6.316], [3.001, 4.612, 5.806], [5.106, 1.397, 12.312], [8.394, 4.509, 5.302], [8.338, 4.94, 8.551], [3.43, 1.327, 7.501], [1.965, 6.646, 8.786], [0.536, 7.417, 8.843], [7.365, 9.312, 11.419], [4.382, 4.26, 8.104], [9.307, 4.241, 9.612], [0.031, 8.687, 7.973], [7.431, 8.528, 7.549], [2.37, 9.529, 9.842], [3.322, 9.717, 12.379], [6.169, 9.179, 12.514], [0.649, 3.451, 6.224], [0.347, 5.81, 5.513], [7.061, 9.942, 9.942], [4.195, 2.248, 6.413], [9.213, 5.822, 5.828], [9.158, 5.789, 7.455], [5.865, 2.761, 11.91], [9.852, 1.128, 5.98], [5.195, 3.896, 12.88], [0.886, 1.178, 12.894], [8.248, 0.815, 6.152], [3.086, 7.684, 8.167], [8.273, 8.459, 6.133], [10.147, 2.132, 8.256], [2.432, 6.34, 11.747], [4.333, 3.329, 9.474], [3.798, 1.894, 8.973], [8.626, 1.483, 11.973], [1.719, 7.801, 11.921], [5.469, 7.616, 10.189], [9.045, 1.227, 24.556], [5.122, 10.064, 25.257], [2.169, 4.678, 21.925], [3.848, 2.921, 26.455], [5.321, 6.384, 24.945], [5.384, 9.504, 23.143], [9.362, 8.098, 24.082], [1.558, 1.019, 21.744], [0.717, 2.478, 23.028], [8.077, 9.248, 21.891], [4.642, 6.526, 22.715], [2.741, 7.946, 26.201], [5.34, 3.279, 18.843], [0.953, 4.597, 24.762], [5.215, 2.851, 24.914], [7.675, 1.184, 26.093], [0.284, 6.593, 24.744], [6.478, 0.985, 21.424], [6.278, 4.442, 21.393], [4.285, 7.015, 19.26], [2.501, 4.6, 26.064], [3.302, 9.901, 26.65], [8.789, 4.04, 24.307], [7.042, 7.016, 23.891], [-0.117, 2.795, 25.022], [0.374, 3.967, 21.715], [5.92, 8.332, 25.746], [6.77, 6.172, 26.442], [3.707, 4.504, 24.419], [6.235, 4.57, 24.538], [2.847, 10.014, 22.436], [8.635, 9.705, 26.055], [1.047, 8.542, 25.292], [7.922, 4.816, 22.608], [1.391, 10.529, 19.961], [4.731, 0.931, 22.346], [4.092, 4.587, 22.149], [7.896, 7.806, 25.616], [5.7, 5.988, 14.35], [9.044, 2.854, 26.574], [8.448, 5.125, 14.445], [1.37, 2.93, 26.627], [1.471, 6.355, 26.506], [1.025, 0.938, 25.086], [6.788, 4.336, 16.473], [9.581, 7.703, 21.931], [1.857, 8.636, 15.808], [3.312, 1.814, 21.316], [10.132, 10.034, 24.493], [3.775, 7.974, 24.543], [8.946, 0.815, 19.783], [8.392, 0.916, 21.61], [6.059, 0.241, 26.832], [1.323, 8.683, 19.247], [5.395, 8.161, 20.416], [10.304, 10.372, 22.507], [10.253, 5.911, 17.263], [2.996, 8.043, 22.517], [0.511, 10.038, 15.877], [10.374, 7.842, 20.195], [7.807, 4.498, 25.94], [7.898, 3.944, 19.294], [6.338, 1.123, 24.528], [1.157, 7.469, 22.92], [0.202, 9.694, 17.905], [6.569, 2.936, 26.423], [9.2, 6.23, 25.952], [3.725, 1.125, 24.579], [3.926, 6.212, 26.464], [6.436, 8.086, 22.056], [2.6, 1.32, 26.225], [7.874, 6.634, 21.515], [7.26, 9.611, 17.444], [6.836, 0.419, 15.014], [0.048, 1.175, 18.737], [6.231, 6.028, 18.814], [0.644, 2.387, 20.404], [2.73, 7.917, 17.997], [5.01, 2.849, 22.892], [9.278, 0.993, 16.704], [7.152, 5.593, 15.396], [1.727, 1.026, 17.018], [3.425, 7.678, 16.08], [4.724, 7.102, 17.161], [-0.07, 5.032, 19.901], [4.413, 0.867, 17.794], [0.49, 4.788, 18.265], [9.173, 9.272, 15.321], [7.57, 6.976, 16.26], [4.845, 10.292, 13.348], [4.373, 8.674, 15.037], [1.117, 0.595, 14.388], [3.418, 1.537, 16.62], [3.929, 0.949, 15.086], [8.728, 3.135, 21.856], [6.312, 4.449, 19.529], [3.54, 3.202, 16.664], [2.15, 5.083, 18.25], [4.23, 5.287, 20.221], [3.868, 6.272, 12.517], [0.13, 3.138, 17.792], [2.758, 7.784, 20.534], [7.99, 10.346, 16.139], [9.86, 5.651, 22.648], [2.962, 6.281, 15.315]]}, "run_times": ["melt and quench of 2 cells with the learned potential PET-MAD, 64 runs (177 atoms): 2,389 to 5,946 s each on 4 vCPUs (AMD EPYC, Intel Xeon).", "r²SCAN relaxation, 128 runs (177 atoms): 175 to 1,146 s each on 16 vCPUs (AMD EPYC, Intel Xeon).", "HSE06 single point, 2 runs (177 atoms): 829 to 1,433 s each on 16 vCPUs (AMD EPYC, Intel Xeon)."]}